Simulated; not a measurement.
{"formula": "CoCuSb", "space_group": "P4/nmm", "property": "magnetocrystalline anisotropy and orbital moments", "method": {"name": "r²SCAN with spin–orbit coupling, in the projected form, by second variation, summed by tetrahedra", "program": "dft", "known_error": "On 20 ferromagnetic metals in our tests, given their measured structures and orders, it had the measured easy direction for 16 and the anisotropy constant within a factor of two for 10, but another order can reverse its sign. r²SCAN has no unique form for spins that can tilt. On 60 random magnets with small cells, in the DFT code but with smearing, older PAW data and coarser k-meshes, the spin–orbit part in its multicollinear form, which we trust less, differed from the projected form's by a median of 21%, and had the other sign for 6. In the projected form, second variation came within 10% of self-consistent runs for 56 of the 58 of those that had both."}, "notes": ["The anisotropy is for 0 K, and includes the dipolar energy. We haven't tested the orbital moments against measurements.", "The remaining notes are on the crystal's structure and ground state.", "r²SCAN puts the magnetic metals Cr, Fe and Co too low in energy beside many of their compounds, so one that has been made can seem unstable, most of all where that element is among its competing phases.", "r²SCAN can give a metal moments that are too large, or that the real one lacks, and can choose the wrong order."], "structure": {"origin_choice": 2, "cell": {"a": 3.948, "c": 6.004}, "sites": [["Co", "2a", 0.75, 0.25, 0], ["Cu", "2c", 0.25, 0.25, 0.2726], ["Sb", "2c", 0.25, 0.25, 0.7136]], "relaxed_in": "r²SCAN", "starting_structure": "a calculated one from the Alexandria database"}, "values": {"anisotropy_constant_MJ_per_m3": -0.63, "anisotropy_energy_meV_per_magnetic_atom": -0.18, "easy_plane_at_right_angles_to": "c", "direction_is_clear_of_the_k_point_error": true, "field_that_turns_it_out_of_the_plane_T": 4.5, "spin_magnetisation_T": 0.35, "orbital_moments_μB": {"spins along c": {"Co": 0.074, "Sb": 0.001}, "spins along a": {"Co": 0.096, "Sb": 0.004}}}, "ground_state": {"method": "r²SCAN", "program": "dft", "energy_above_hull_meV_per_atom": 126, "magnetic_order": "ferromagnetic"}, "notes_on_the_results": {"notes": ["Spin–orbit coupling is added to the collinear state by second variation. In r²SCAN the spin moments within atomic spheres are Co 1.55, Sb −0.04 μB.", "The spins lie in the plane at right angles to c. Along c they cost 0.183 meV per magnetic atom more, so K = −0.63 MJ/m³, to within about 0.04 from the k-points and how they are summed.", "In meV per magnetic atom, the energy along a less that along c is made of −0.164 from spin–orbit coupling in second variation with smearing, −0.001 from removing the smearing and −0.018 from the dipolar fields between the atoms (without a sample's shape). Half the change in each element's spin–orbit energy is Co −0.281, Cu −0.067, Sb +0.196. That splits what two elements cause together equally between them, and would add up to the first part if second order were exact.", "Orbital moments are means over a site's atoms, projected on orthogonalised (Löwdin) atomic orbitals, in second variation, and positive where parallel to the atom's spin.", "As a magnet it has no easy axis, and so no magnetic hardness.", "The dipolar part is summed over the spin density of the run without spin–orbit coupling. It leaves out each atom's field on itself, taking an atom to be all the points that lie nearest to it.", "In its projected form, r²SCAN sees the spin density only along the direction that is being tested, so a tilt of the spins away from that direction has no exchange field.", "The finest k-mesh has 3,456 points. The directions' energies are summed on it by tetrahedra, which have no smearing but converge more slowly with the k-mesh. The density, the spin and orbital moments and the elements' shares have a Gaussian smearing of 0.1 eV. The PAW data and the cutoff, of 561 eV, are the defaults of the DFT code."]}, "run_times": {"this_property": ["r²SCAN single point (6 atoms, 432 k-points, spin-polarised): 19 s on 4 vCPUs (Intel Xeon).", "NumPy and SciPy, dipolar sum over the spin density: 3 s on 4 vCPUs (Intel Xeon).", "r²SCAN single point with force-theorem magnetic anisotropy, continued from the converged state (6 atoms, 432 k-points, 3,456-point k-mesh for the non-self-consistent bands, spin-polarised): 2.0 min on 4 vCPUs (Intel Xeon).", "Together these used 9.5 vCPU-minutes."]}}